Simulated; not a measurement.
{"material": "amorphous SiO₂/largely crystalline HfO₂ with an oxide layer of 75% Rb and 25% Ta", "family": "dipole layers between amorphous silica and largely crystalline hafnia", "design": {"dopant": "Ta", "codopant": "Rb", "share": 75}, "added_cations_1e14_per_cm2": {"Rb": 5.44, "Ta": 1.81}, "method": "Learned potentials made this structure. NEP89 quenched the two films, and PET-MAD relaxed them, and then, with every mass set to 25 u, melted the middle of the stack at 5000 K, held it at 3200 K for 4.5 ps, cooled it to 1400 K in 9 ps and then to 100 K, and relaxed it. r²SCAN at 500 eV (PAW, Γ point, dipole correction) then relaxed it for up to 12 steps, towards 0.12 eV/Å. Atoms tagged 0 stayed where the potentials put them, and those tagged 2 moved as one body. The undoped stacks' and crystalline oxides' values were calculated beforehand in the DFT code, with the same PAW files. A threshold shift is the vacuum step of a blank, which is the same stack with a layer of HfO₂, less this stack's.", "check_against_measurements": "This method missed its check: for six elements, differences between mean shifts were 0.32 V off, where 0.25 was allowed and predicting no change gives 0.44. That supports a large change's direction, and not its size. The other quantities are unchecked. No measured shift was compared for Rb.", "limits": "There is no silicon channel, gate metal or fixed charge, and the layer was put at the interface by hand. The potentials have no explicit long-range electrostatics. PET-MAD's energies favour large dipoles more than r²SCAN's do, so it probably exaggerates differences between layers. The slab's free faces can set its gap. The melt's height is fixed by an assumed volume for each oxide, which the added thickness mostly repeats.", "note": "This is one small glass. Its step scatters from glass to glass by 0.6 to 1.2 V, depending on the layer, so only the mean of many is a prediction. A state's shares are as the DFT code divides it among the atoms, and another division would give other shares.", "zero_of_the_shifts": "The blank only adds HfO₂ to HfO₂, which should shift nothing, yet its vacuum step lies 0.26 ± 0.05 V from that of the stack with no layer, for an unknown cause. So the zero of these shifts is unsure by about that much, and those from the blank were mostly more negative than the measured ones.", "threshold_shift_of_all_cells_V": {"mean": -1.514, "standard_error": 0.102, "cells": 122, "mean_from_the_stack_with_no_layer": -1.242}, "r2SCAN": {"vacuum_step_hafnia_less_silica_eV": -0.53, "slab_gap_eV": 3.776, "highest_filled_state_shares": {"Si": 0.0, "O": 0.92, "Hf": 0.06, "Rb": 0.02, "Ta": 0.0}, "lowest_empty_state_shares": {"Si": 0.08, "O": 0.61, "Hf": 0.05, "Rb": 0.2, "Ta": 0.06}, "threshold_shift_V": -1.249, "largest_force_left_eV_per_angstrom": 0.359, "dopants": {"Rb": {"effective_coordination_number": 4.79, "oxygen_bond_angstrom": 2.87, "share_of_its_oxygens_on_Si": 0.48, "share_of_its_oxygens_on_Hf": 0.43}, "Ta": {"effective_coordination_number": 4.2, "oxygen_bond_angstrom": 1.878, "share_of_its_oxygens_on_Si": 0.0, "share_of_its_oxygens_on_Hf": 0.78}}, "Si_O_Si_bridges": 48, "oxygens_on_one_Si": 1, "O_O_bonds": 0}, "structure_from_the_learned_potentials": {"cell_angstrom": [10.5, 10.5, 30.0], "elements": "Si O O Si O O O O O O O O O O Si O O O O Si O Si O Si O O O Si O O Si O Si Si O O O O O Si O O Si Si Si Si Si O O O O O O Si Si O O O Si Si Si Si O O O O O O Si Si O O O O O Hf O O Hf Hf O O O Hf Hf O Hf O Hf O O Hf O O O O O O O O O O Hf Hf O Hf O Hf Hf Hf O O Hf O O O O O O O O Hf O O O O O O Hf O O Hf O Hf Hf O Hf O Hf Hf Hf O O O Rb Rb Ta O O Rb O Ta Rb O O O O Rb Rb O", "tags": "0110000011001011011111110101001001100110111010111110011011000011000001101222211212122212221112222212212111211111211122111211212112221111222121221111111111111111", "positions_angstrom": [[5.218, 5.362, 8.213], [7.589, 6.637, 9.583], [8.078, 4.068, 9.699], [4.324, 3.213, 6.324], [1.137, 1.319, 6.14], [6.629, 0.207, 6.342], [0.399, 10.289, 8.294], [4.559, 6.758, 7.654], [1.586, 4.32, 10.064], [4.437, 9.938, 13.658], [2.836, 3.386, 5.682], [2.194, 7.564, 6.87], [0.932, 8.149, 10.084], [7.838, 1.337, 8.46], [0.968, 2.925, 9.384], [9.898, 5.967, 10.29], [4.456, 1.588, 6.453], [9.164, 9.307, 10.115], [5.77, 6.582, 11.709], [9.062, 1.32, 12.4], [5.276, 5.125, 9.775], [4.604, 9.64, 9.602], [4.116, 10.33, 10.97], [6.454, 2.454, 11.962], [0.028, 6.51, 5.722], [8.942, 10.219, 12.709], [10.154, 7.907, 7.875], [0.339, 7.005, 11.076], [5.563, 3.87, 5.448], [4.366, 4.037, 7.747], [1.412, 2.008, 12.196], [4.326, 9.26, 6.502], [7.028, 4.199, 6.15], [8.747, 5.455, 9.224], [10.014, 7.859, 12.213], [3.38, 8.829, 8.866], [7.637, 2.713, 6.358], [5.752, 8.516, 9.881], [5.131, 1.728, 12.536], [1.472, 2.885, 6.419], [3.691, 4.93, 11.816], [7.503, 8.274, 11.795], [6.678, 7.471, 10.659], [0.607, 7.782, 6.552], [2.11, 4.743, 11.514], [0.201, 0.11, 6.673], [8.931, 8.968, 11.693], [6.124, 4.053, 12.19], [0.018, 1.714, 13.042], [7.741, 2.097, 12.995], [0.14, 1.833, 20.786], [1.792, 2.91, 8.01], [9.182, 0.542, 6.361], [5.228, 5.106, 11.359], [8.357, 2.391, 9.622], [9.522, 5.233, 7.771], [6.816, 2.14, 10.471], [1.367, 1.86, 10.587], [10.381, 8.952, 9.107], [7.81, 1.194, 6.858], [5.103, 0.162, 6.894], [3.623, 8.076, 7.441], [9.948, 2.758, 8.954], [9.154, 1.59, 10.855], [5.194, 0.178, 8.502], [0.514, 9.245, 5.838], [6.644, 5.122, 7.445], [0.252, 3.848, 5.946], [9.777, 5.136, 6.184], [4.102, 0.428, 12.506], [1.656, 3.594, 12.574], [8.309, 4.967, 5.462], [7.068, 4.569, 20.736], [5.423, 8.448, 22.727], [5.425, 5.729, 22.543], [1.927, 6.983, 24.124], [1.926, 5.73, 22.543], [8.975, 7.344, 18.885], [8.953, 5.996, 20.423], [5.421, 1.728, 24.116], [7.196, 9.816, 20.827], [3.672, 0.435, 24.481], [3.751, 9.86, 20.867], [7.172, 9.566, 23.013], [0.174, 4.321, 23.03], [1.921, 3.203, 22.734], [3.781, 8.67, 19.198], [7.17, 2.875, 24.55], [8.92, 1.728, 24.119], [8.923, 3.206, 22.738], [1.94, 9.626, 19.054], [3.628, 3.153, 18.695], [7.242, 1.881, 20.646], [7.172, 8.13, 24.546], [1.917, 0.479, 22.529], [8.927, 5.734, 22.549], [8.92, 0.481, 22.53], [1.925, 8.45, 22.726], [0.242, 4.569, 20.949], [0.171, 2.874, 24.552], [5.422, 0.477, 22.529], [0.301, 8.787, 17.006], [3.673, 4.318, 23.023], [1.912, 0.696, 20.368], [7.115, 4.51, 17.237], [5.279, 5.914, 20.464], [3.675, 8.131, 24.545], [1.943, 5.826, 20.407], [7.306, 3.356, 19.077], [0.187, 3.249, 19.378], [7.125, 7.072, 20.549], [3.552, 7.143, 20.537], [5.424, 6.982, 24.125], [3.664, 4.609, 20.919], [5.479, 9.832, 18.882], [3.659, 1.784, 20.302], [7.17, 0.433, 24.486], [3.677, 5.686, 24.498], [3.498, 8.597, 17.024], [8.881, 9.85, 18.844], [1.887, 4.425, 18.907], [3.674, 9.566, 23.009], [5.644, 2.192, 18.759], [0.251, 7.083, 20.633], [7.174, 5.687, 24.503], [5.05, 4.817, 18.728], [8.924, 8.452, 22.735], [1.617, 1.909, 18.709], [8.878, 0.698, 20.408], [5.424, 3.202, 22.731], [0.181, 5.687, 24.506], [1.92, 1.728, 24.117], [7.048, 7.575, 17.094], [5.498, 0.793, 20.354], [7.218, 8.469, 19.076], [3.69, 2.775, 16.865], [0.175, 9.568, 23.011], [0.169, 0.433, 24.486], [8.926, 6.985, 24.131], [0.066, 8.577, 19.224], [7.173, 4.32, 23.028], [5.329, 7.264, 18.814], [3.671, 2.876, 24.546], [0.178, 8.131, 24.545], [5.782, 3.326, 15.082], [10.036, 0.81, 16.533], [1.843, 7.764, 16.842], [0.094, 9.823, 20.845], [1.49, 6.201, 11.881], [2.049, 4.085, 15.342], [8.972, 2.116, 18.756], [5.96, 6.009, 17.283], [3.841, 7.397, 13.718], [1.605, 6.706, 15.397], [2.595, 1.098, 12.772], [9.108, 4.589, 19.022], [1.731, 7.025, 18.558], [4.899, 0.258, 16.245], [9.106, 7.172, 15.262], [4.946, 5.85, 15.816]]}, "structure_after_r2SCAN": {"cell_angstrom": [10.5, 10.5, 30.0], "elements": "Si O O Si O O O O O O O O O O Si O O O O Si O Si O Si O O O Si O O Si O Si Si O O O O O Si O O Si Si Si Si Si O O O O O O Si Si O O O Si Si Si Si O O O O O O Si Si O O O O O Hf O O Hf Hf O O O Hf Hf O Hf O Hf O O Hf O O O O O O O O O O Hf Hf O Hf O Hf Hf Hf O O Hf O O O O O O O O Hf O O O O O O Hf O O Hf O Hf Hf O Hf O Hf Hf Hf O O O Rb Rb Ta O O Rb O Ta Rb O O O O Rb Rb O", "tags": "0110000011001011011111110101001001100110111010111110011011000011000001101222211212122212221112222212212111211111211122111211212112221111222121221111111111111111", "positions_angstrom": [[5.218, 5.362, 8.213], [7.58, 6.623, 9.592], [8.06, 4.053, 9.679], [4.324, 3.213, 6.324], [1.137, 1.319, 6.14], [6.629, 0.207, 6.342], [0.399, 10.289, 8.294], [4.559, 6.758, 7.654], [1.596, 4.292, 10.069], [4.487, 9.83, 13.619], [2.836, 3.386, 5.682], [2.194, 7.564, 6.87], [0.937, 8.126, 10.061], [7.838, 1.337, 8.46], [0.977, 2.903, 9.387], [9.885, 5.936, 10.277], [4.456, 1.588, 6.453], [9.159, 9.31, 10.105], [5.784, 6.581, 11.758], [9.1, 1.3, 12.373], [5.264, 5.156, 9.79], [4.615, 9.63, 9.593], [4.142, 10.341, 10.952], [6.507, 2.465, 12.037], [0.028, 6.51, 5.722], [8.91, 10.216, 12.704], [10.154, 7.907, 7.875], [0.315, 6.986, 11.048], [5.563, 3.87, 5.448], [4.366, 4.037, 7.747], [1.472, 1.955, 12.174], [4.326, 9.26, 6.502], [7.028, 4.199, 6.15], [8.733, 5.441, 9.216], [10.034, 7.877, 12.167], [3.38, 8.829, 8.866], [7.637, 2.713, 6.358], [5.741, 8.488, 9.876], [5.223, 1.661, 12.591], [1.472, 2.885, 6.419], [3.682, 4.936, 11.83], [7.496, 8.28, 11.791], [6.669, 7.455, 10.666], [0.607, 7.782, 6.552], [2.11, 4.72, 11.516], [0.201, 0.11, 6.673], [8.934, 8.963, 11.683], [6.093, 4.045, 12.226], [0.074, 1.649, 12.99], [7.844, 2.142, 13.02], [-2.024, 1.758, 20.403], [1.792, 2.91, 8.01], [9.182, 0.542, 6.361], [5.222, 5.116, 11.386], [8.358, 2.38, 9.633], [9.522, 5.233, 7.771], [6.854, 2.137, 10.536], [1.416, 1.82, 10.566], [10.381, 8.952, 9.107], [7.81, 1.194, 6.858], [5.103, 0.162, 6.894], [3.623, 8.076, 7.441], [9.954, 2.761, 8.969], [9.183, 1.548, 10.828], [5.194, 0.178, 8.502], [0.514, 9.245, 5.838], [6.644, 5.122, 7.445], [0.252, 3.848, 5.946], [9.777, 5.136, 6.184], [4.194, 0.37, 12.503], [1.691, 3.548, 12.573], [8.309, 4.967, 5.462], [4.899, 4.487, 20.35], [3.25, 8.367, 22.34], [3.251, 5.648, 22.155], [-0.247, 6.903, 23.737], [-0.248, 5.649, 22.155], [6.78, 7.285, 18.514], [6.791, 5.926, 20.034], [3.248, 1.647, 23.729], [5.033, 9.725, 20.441], [1.498, 0.354, 24.093], [1.554, 9.78, 20.474], [4.999, 9.485, 22.626], [-2.0, 4.24, 22.643], [-0.253, 3.122, 22.347], [1.566, 8.58, 18.817], [4.996, 2.794, 24.163], [6.747, 1.647, 23.731], [6.749, 3.126, 22.35], [-0.251, 9.589, 18.649], [1.438, 3.081, 18.29], [5.068, 1.787, 20.276], [4.999, 8.049, 24.159], [-0.257, 0.399, 22.142], [6.754, 5.653, 22.162], [6.746, 0.4, 22.142], [-0.248, 8.369, 22.339], [-1.922, 4.504, 20.564], [-2.003, 2.794, 24.164], [3.248, 0.396, 22.141], [-1.856, 8.662, 16.613], [1.499, 4.237, 22.636], [-0.26, 0.628, 19.987], [4.947, 4.404, 16.912], [3.1, 5.846, 20.09], [1.501, 8.051, 24.158], [-0.194, 5.764, 20.011], [5.159, 3.259, 18.72], [-1.979, 3.193, 19.006], [4.942, 6.986, 20.163], [1.411, 7.086, 20.222], [3.25, 6.901, 23.738], [1.489, 4.526, 20.532], [3.288, 9.758, 18.516], [1.479, 1.71, 19.908], [4.996, 0.353, 24.098], [1.503, 5.606, 24.11], [1.34, 8.704, 16.537], [6.701, 9.783, 18.44], [-0.299, 4.378, 18.505], [1.5, 9.486, 22.622], [3.466, 2.131, 18.388], [-1.877, 7.002, 20.147], [5.001, 5.606, 24.116], [2.823, 4.766, 18.343], [6.751, 8.372, 22.348], [-0.545, 1.859, 18.316], [6.71, 0.615, 20.028], [3.25, 3.121, 22.344], [-1.992, 5.606, 24.119], [-0.254, 1.647, 23.73], [4.854, 7.484, 16.711], [3.312, 0.717, 19.977], [5.025, 8.395, 18.71], [1.531, 2.71, 16.453], [-1.999, 9.487, 22.624], [-2.005, 0.352, 24.099], [6.753, 6.904, 23.744], [-2.126, 8.529, 18.794], [4.999, 4.24, 22.641], [3.14, 7.199, 18.429], [1.497, 2.795, 24.159], [-1.996, 8.05, 24.158], [3.762, 3.322, 14.579], [8.193, 0.82, 16.215], [-0.238, 7.736, 16.406], [-2.092, 9.733, 20.452], [1.446, 6.157, 11.855], [-0.112, 4.068, 14.882], [6.814, 2.042, 18.389], [3.799, 5.902, 16.935], [2.646, 7.774, 13.785], [-0.358, 6.694, 14.954], [2.682, 1.081, 12.774], [6.94, 4.519, 18.643], [-0.153, 7.011, 18.151], [2.957, 0.368, 16.034], [6.642, 7.79, 14.649], [2.822, 5.732, 15.444]]}, "run_times": ["melt and quench of 2 cells with the learned potential PET-MAD, 64 runs (160 atoms): 2,483 to 6,581 s each on 4 vCPUs (AMD EPYC, Intel Xeon).", "r²SCAN relaxation, 122 runs (160 atoms): 119 to 1,539 s each on 16 vCPUs (AMD EPYC, Intel Xeon).", "HSE06 single point, 3 runs (160 atoms): 380 to 467 s each on 16 vCPUs (AMD EPYC)."]}